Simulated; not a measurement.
{"reaction": "[ZnMe(OEt)]2 → 2 ZnMe(OEt)", "what": "Splitting the dimer of ethoxo(methyl)zinc, in the gas", "ligands": {"Me": "methyl", "OEt": "ethoxo"}, "about": "Each species is calculated as one uncharged molecule in vacuum, in its lowest form found, whatever its form in a real solid, liquid or vapour. Molecules are chosen to fill series, and some have never been made.", "series": ["Splitting the dimer of Zn(OEt)Z, in the gas", "Splitting the dimer of ZnMeZ, in the gas"], "method": {"program": "The DFT code, in Gaussian basis sets, with all electrons and scalar relativity (X2C).", "structures": "Shapes, conformers and spins were searched with the learned potential OrbMol-v2. The lowest few of each spin were then relaxed in PBE0-D3(BJ), which also gave the harmonic vibrations. That used x2c-TZVPPall on C and H, and the energies' basis on other atoms.", "energies": "Single points on those structures, each with a search for lower electronic states, in x2c-TZVPPall (quadruple zeta from K on) with added diffuse functions, and with no counterpoise correction. Open shells are unrestricted, and so is a singlet where that lowers it. Each species has the spin that is lowest in ωB97M-V, which is the main method. ωB97M(2) is a double hybrid.", "CCSD(T)": "On restricted Hartree–Fock orbitals, in x2c-TZVPPall, plus MP2's change on going to x2c-QZVPPall with added diffuse functions. Hf to Hg instead have cc-pwCVTZ-PP and cc-pwCVQZ-PP, with core potentials. The valence is correlated, with any shells just under it, and the rest is frozen. It isn't extrapolated to a complete basis.", "thermal_terms": "An ideal gas at 1 bar, of rigid rotors with PBE0-D3(BJ)'s unscaled harmonic vibrations. The entropy of modes under about 100 cm⁻¹ is damped by Grimme's formula. Only one conformer counts, so entropies and free energies of floppy molecules are rough. All the methods share these terms, and the spin–orbit shift.", "charges_and_bond_orders": "Intrinsic charges and spin populations come from the DFT code's own form of intrinsic atomic orbitals, and bond orders are Wiberg–Mayer indices in similar orbitals.", "spin_orbit_coupling": "Only degenerate radicals' first-order lowering is counted, from their PBE0 orbitals, or for a free atom from the DFT code's built-in PBE atom."}, "check_against_measurements": "This reaction counts as unchecked, as the check had too few cases like it. On 20 measured enthalpies of splitting dimers (halides of Li, Na, K, Al, Ga, In, Sn and Fe, and Al2Me6), ωB97M-V is off by a mean of 5 kJ/mol (3.1%), and passes the marks that were set beforehand.", "check_of_the_search": "Of 139 random reactions that were searched again, with 2.5 times the effort and other random starts, 0 of 263 species and 2 of 32 saddles came out over 4 kJ/mol lower. The largest fall in a barrier was 41 kJ/mol (13%). The reaction enthalpies moved by a mean of 0.1 kJ/mol (0.04%). That leaves out 1 whose repeat hadn't ended.", "products_less_reactants": {"enthalpy_at_298_K_kJ_per_mol": {"ωB97M-V": 154.1, "PBE0-D3(BJ)": 147.9, "r²SCAN-D4": 149.3, "ωB97M(2)": 156.4, "CCSD(T)": 170.4}, "agreement": "The 5 values agree on its sign. They span 23 kJ/mol, or 15% of ωB97M-V's.", "its_parts_kJ_per_mol": {"ωB97M-V electronic energy": 159.9, "spin–orbit shift": 0.0, "PBE0-D3(BJ) zero-point energy": -4.5, "heating to 298 K": -1.3}, "PBE0-D3(BJ)_entropy_at_298_K_J_per_mol_K": 174, "ωB97M-V_Gibbs_energy_at_1_bar_kJ_per_mol": {"298 K": 102, "500 K": 64, "700 K": 27}, "D3(BJ)_dispersion's_part_of_PBE0's_value_kJ_per_mol": 16.3}, "ceilings_on_the_rate": {"method": "A rough ceiling, as no path was searched: the equilibrium constant, times the rate at which the two products would rejoin if every collision of hard spheres 5 Å across did so, and at most kT/h. A barrier to rejoining, a change of spin or the need to line up makes the real rate lower, perhaps by powers of ten. It's the forward rate alone, in the high-pressure limit, so a small molecule at a reactor's pressure can be far slower, and a surface far faster. The rates aren't checked against measurements, and an error of 10 kJ/mol changes one 8-fold at 300 °C. The methods share their entropies, whose error can be tenfold too, and isn't in the spread.", "200 °C": {"log10_of_the_rate_per_s": {"ωB97M-V": 1.7, "PBE0-D3(BJ)": 2.4, "r²SCAN-D4": 2.2, "ωB97M(2)": 1.5, "CCSD(T)": -0.1}, "spread_across_methods_in_powers_of_ten": 2.5, "in_ωB97M-V": {"set_by": "the products' parting", "ΔH_kJ_per_mol": 151, "log10_of_the_prefactor_of_exp(−ΔH/RT)_per_s": 18.4}}, "300 °C": {"log10_of_the_rate_per_s": {"ωB97M-V": 4.7, "PBE0-D3(BJ)": 5.3, "r²SCAN-D4": 5.1, "ωB97M(2)": 4.5, "CCSD(T)": 3.2}, "spread_across_methods_in_powers_of_ten": 2.1, "in_ωB97M-V": {"set_by": "the products' parting", "ΔH_kJ_per_mol": 150, "log10_of_the_prefactor_of_exp(−ΔH/RT)_per_s": 18.3}}, "400 °C": {"log10_of_the_rate_per_s": {"ωB97M-V": 6.8, "PBE0-D3(BJ)": 7.3, "r²SCAN-D4": 7.2, "ωB97M(2)": 6.6, "CCSD(T)": 5.5}, "spread_across_methods_in_powers_of_ten": 1.7, "in_ωB97M-V": {"set_by": "the products' parting", "ΔH_kJ_per_mol": 148, "log10_of_the_prefactor_of_exp(−ΔH/RT)_per_s": 18.3}}}, "species": [{"species": "[ZnMe(OEt)]2", "name": "ethoxo(methyl)zinc dimer", "formula": "C6H16O2Zn2", "spin": "singlet", "starts_relaxed": {"by the learned potential": 64, "by DFT, until clearly higher": 3}, "in_PBE0-D3(BJ)": {"bonds_to_the_centre": [{"ligand": "Me", "count": 2, "distances_Å": {"Zn–C": 1.931}, "bond_order": 0.66, "relaxed_force_constant_N_per_m": 226, "ligand's_intrinsic_charge_e": -0.55}, {"ligand": "OEt", "count": 2, "binds": "bridging", "distances_Å": {"Zn–O": [1.944, 1.945]}, "sum_of_those_bonds'_orders": 0.41, "ligand's_intrinsic_charge_e": -0.78}], "angles_degrees": {"C–Zn–O": [139, 140], "O–Zn–O": [80]}, "distance_between_the_centres_Å": 2.967, "bond_order_between_the_centres": 0.0, "centre's_charge_e": {"intrinsic": 1.33, "Bader": 1.06}, "dipole_moment_D": 0.34, "highest_filled_level_eV": -7.12, "orbital_gap_eV": 6.7, "zero_point_energy_kJ_per_mol": 556.6, "entropy_at_298_K_J_per_mol_K": 575, "strongest_harmonic_infrared_bands_[cm⁻¹,km/mol]": [[581, 147], [710, 97], [1142, 394], [3004, 159], [3119, 136]], "atoms_Å": "Zn 0.000 0.000 0.000; C 0.190 0.590 1.829; H -0.665 0.291 2.438; H 0.278 1.677 1.880; H 1.088 0.163 2.279; C 1.158 2.627 -2.104; C 1.739 1.230 -2.148; O 0.805 0.259 -1.750; H 0.293 2.705 -2.766; H 0.835 2.876 -1.090; H 1.897 3.368 -2.415; H 2.621 1.175 -1.498; H 2.083 1.004 -3.164; Zn -0.419 -0.804 -2.825; C -0.742 -1.229 -4.681; H 0.007 -0.777 -5.333; H -1.724 -0.867 -4.995; H -0.721 -2.309 -4.841; C -3.531 -1.158 -1.216; C -2.298 -1.871 -0.707; O -1.118 -1.193 -1.054; H -3.592 -0.149 -0.801; H -3.506 -1.078 -2.306; H -4.439 -1.699 -0.938; H -2.265 -2.890 -1.112; H -2.350 -1.968 0.384"}}, {"species": "ZnMe(OEt)", "name": "ethoxo(methyl)zinc", "formula": "C3H8OZn", "spin": "singlet", "starts_relaxed": {"by the learned potential": 32, "by DFT, until clearly higher": 2}, "in_PBE0-D3(BJ)": {"bonds_to_the_centre": [{"ligand": "Me", "count": 1, "distances_Å": {"Zn–C": 1.904}, "bond_order": 0.67, "relaxed_force_constant_N_per_m": 246, "ligand's_intrinsic_charge_e": -0.52}, {"ligand": "OEt", "count": 1, "distances_Å": {"Zn–O": 1.768}, "bond_order": 0.4, "relaxed_force_constant_N_per_m": 337, "ligand's_intrinsic_charge_e": -0.76}], "angles_degrees": {"C–Zn–O": [175]}, "centre's_charge_e": {"intrinsic": 1.28, "Bader": 0.99}, "dipole_moment_D": 1.47, "highest_filled_level_eV": -7.06, "orbital_gap_eV": 6.63, "zero_point_energy_kJ_per_mol": 276.1, "entropy_at_298_K_J_per_mol_K": 375, "strongest_harmonic_infrared_bands_[cm⁻¹,km/mol]": [[656, 53], [719, 63], [1181, 202], [2984, 104], [3109, 44]], "atoms_Å": "Zn 0.000 0.000 0.000; C -1.569 -1.077 -0.049; H -1.333 -2.114 0.195; H -2.303 -0.715 0.673; H -2.025 -1.053 -1.041; C 0.490 2.860 0.996; C 1.719 2.214 0.389; O 1.529 0.887 -0.004; H 0.164 2.310 1.884; H 0.685 3.892 1.296; H -0.334 2.876 0.275; H 2.540 2.252 1.118; H 2.044 2.806 -0.478"}}], "notes_on_the_results": {"remarks": ["The dimer is bridged by 2 OEt."]}, "run_times": ["search over shapes, conformers and spins, with the learned potential OrbMol-v2, 2 runs (13 to 26 atoms): 37 to 164 s each on 4 vCPUs (Intel Xeon).", "PBE0-D3(BJ) relaxations and vibrations, in the DFT code (26 atoms): 384 s on 16 vCPUs (AMD EPYC).", "single points in four functionals, with PBE0's charges and bond orders, in the DFT code (26 atoms): 143 s on 16 vCPUs (AMD EPYC).", "PBE0-D3(BJ) relaxations and vibrations, in the DFT code (13 atoms): 152 s on 4 vCPUs (AMD EPYC).", "single points in four functionals, with PBE0's charges and bond orders, in the DFT code (13 atoms): 108 s on 4 vCPUs (AMD EPYC).", "CCSD(T) in a triple-zeta basis, and MP2 in a quadruple-zeta one, in the DFT code (26 atoms): 35 s on one H200.", "CCSD(T) in a triple-zeta basis, and MP2 in a quadruple-zeta one, in the DFT code (13 atoms): 74 s on 16 vCPUs (AMD EPYC)."]}